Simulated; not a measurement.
{"formula": "K4YNp3O12", "space_group": "C2/m", "property": "magnetic ordering temperature, exchange couplings and magnons", "method": {"name": "r²SCAN+U (U = 1 eV on Np) fit to collinear orders' energies, with a classical Monte Carlo", "program": "The DFT code and UppASD 6.0.2", "known_error": "Our tests had too few crystals with such spins to give its error."}, "notes": ["These values belong to the calculated collinear order, which may well not be the real one, and another order would have others.", "The couplings are from the energies of collinear orders, with the relaxed crystal held. 23 runs were made, in cells of up to 40 atoms. The k-meshes have 16 to 27 points.", "The Curie–Weiss temperature is much rougher than an ordering temperature, and can have the wrong sign where couplings compete.", "With a U the couplings and magnons may still be too strong. Classical spins order too low, which can hide that in the temperature.", "An element's sites are numbered as they come in the structure.", "The remaining notes are on the crystal's structure and ground state.", "The ground state's moments on neptunium are the spins alone, without the orbital moments that spin–orbit coupling brings. The real moments on neptunium, and their order, may be quite different, or they may vanish.", "With spin–orbit coupling a gap in r²SCAN+U is usually too narrow, so it needn't be nearer the real one than the gap without.", "r²SCAN+U can choose the wrong magnetic order, or give one to a crystal that really has none.", "With a U, an order of the f orbitals can distort a crystal far more than it really does."], "caution": "The crystal's structure or ground state is in some doubt; see the notes after the results.", "structure": {"cell": {"a": 12.047, "b": 8.551, "c": 8.523, "beta": 134.83}, "sites": [["K", "4e", 0.25, 0.25, 0], ["K", "4f", 0.25, 0.25, 0.5], ["Y", "2a", 0, 0, 0], ["Np", "2b", 0, 0.5, 0], ["Np", "2c", 0, 0, 0.5], ["Np", "2d", 0, 0.5, 0.5], ["O", "4g", 0, 0.2647, 0], ["O", "4h", 0, 0.2611, 0.5], ["O", "4i", 0.0001, 0, 0.7331], ["O", "4i", 0.2586, 0, 0.7623], ["O", "4i", 0.2645, 0, 0.2633], ["O", "4i", 0.4975, 0, 0.7488]], "relaxed_in": "r²SCAN+U (U = 1 eV on Np)", "starting_structure": "a calculated one from the Alexandria database"}, "values": {"curie_temperature_K": null}, "ground_state": {"method": "r²SCAN+U", "program": "dft", "energy_above_hull_meV_per_atom": 3, "magnetic_order": "ferrimagnetic", "kind_of_order_is_decided_in_this_method": false}, "notes_on_the_results": {"notes": ["Because of the f moments of Np, none of the figures below is given as a value.", "They are fitted to E = −Σ J e·e over pairs of unit vectors, so a positive J favours parallel spins. There are 16 couplings, out to 8.5 Å, which take in those of longer bonds. Of the couplings, 7 are too small to tell from none, and taken as none. The fit misses the energies by 0.01 meV per spin, where those energies span 6.8 meV per spin. The spins are Np2 2.0, Np3 1.0 and Np1 1.0 μB, by the orders' net moments. Spin–orbit coupling is left out, and the functional describes the f moments of Np badly, so what follows may be far from the truth.", "The chief couplings in meV, each with the first atom's number of such neighbours and how their spins lie: Np3–Np1 −4.16 (2 at 4.26 Å, opposed), −0.06 (4 at 6.04 Å, opposed); Np2–Np3 +0.59 (2 at 4.28 Å, parallel), +0.06 (2 at 6.02 Å, parallel), +0.16 (2 at 6.04 Å, parallel); Np2–Np1 +0.09 (4 at 6.04 Å, opposed); Np2–Np2 −0.43 (2 at 8.52 Å, parallel); Np3–Np3 −0.33 (2 at 8.52 Å, parallel); Np1–Np1 −0.08 (2 at 8.52 Å, parallel).", "All of one atom's couplings add up to: Np2 +0.40, Np3 +9.51, Np1 +8.03 meV. In such a sum each counts as positive where it favours this order. In the model, parallel spins lie 5.5 meV per spin above this order, with the structure held.", "Cooled in UppASD, the model ends in a spiral or canted state, 0.04 meV per spin below this order. That gain is 1.3% of the cooled state's energy. In that state the Np2–Np3 pairs at 4.28 Å that are parallel in this order have a mean cosine of +0.73, and the Np2–Np2 pairs at 8.52 Å that are parallel in this order have a mean cosine of −0.18.", "In a classical Monte Carlo (UppASD) the cooled state orders at 8.9 K, against 32 K in mean field. That state isn't the collinear order that was calculated. The Curie–Weiss temperature is −8.7 K for these classical spins. In a ferrimagnet the Curie–Weiss temperature describes only the susceptibility far above the transition, and says little about the transition itself.", "With the same couplings, quantum spins that all had one S would have mean-field and Curie–Weiss temperatures (S + 1)/S times as large as these classical ones. But the model's moments differ in size, and if the real spins do too, no such factor holds.", "The remaining notes are on the crystal's structure and ground state.", "The crystal's structure is within 0.1 Å of space group I4/mmm.", "The crystal's relaxation began in space group Im-3m with 20 atoms in the primitive cell, and didn't keep that symmetry.", "The magnetic order is undecided, since the lowest states are too close to rank with confidence."]}, "run_times": {"this_property": ["r²SCAN+U single point, 23 runs (spin-polarised): from 15 s (20 atoms, 3×3×3 k-mesh) to 3.3 min (40 atoms, 18 k-points) on 16 vCPUs, summing to 28 min.", "UppASD, classical Heisenberg Monte Carlo temperature scan with the model's ground state (3 spins and 19 couplings per cell, supercells of some thousands of spins): 34 s on 16 vCPUs (AMD EPYC).", "Together these used 7.7 vCPU-hours."]}}